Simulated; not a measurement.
{"formula": "FeTiMoO6", "space_group": "P4_2nm", "property": "magnetic ground state among collinear orders", "method": {"name": "r²SCAN+U (U = 2.5 eV on Fe, 1.4 eV on Ti and 2.7 eV on Mo)", "program": "dft", "known_error": "On oxides and halides with a U in our tests, it told rightly whether a magnet has a net moment or is an antiferromagnet in 158 of 184, missed measured ordered moments by 0.3 μB on average, and gave an order to 10 of 11 that really have none. Its competing phases and elements may have used any of our builds. Put on one zero, their energies agreed within 0.13 meV per atom in nine of ten, but about one magnetic run in fifty ended in another state."}, "notes": ["The moments are spins alone, and a site's is that within a sphere whose radius is about 0.4 of its atom's shortest bond.", "In our tests on oxides, the gap in r²SCAN with a U missed measured ones by 0.5 eV on average, and was about as often too wide as too narrow."], "caution": "Some of these results are doubtful; see the notes after them.", "structure": {"cell": {"a": 4.687, "c": 8.9}, "sites": [["Fe", "2a", 0, 0, 0], ["Ti", "2a", 0, 0, 0.3346], ["Mo", "2a", 0, 0, 0.6735], ["O", "4c", 0.1877, 0.1877, 0.5037], ["O", "4c", 0.2077, 0.2077, 0.8184], ["O", "4c", 0.211, 0.211, 0.1786]], "relaxed_in": "r²SCAN+U (U = 2.5 eV on Fe, 1.4 eV on Ti and 2.7 eV on Mo)", "starting_structure": "a calculated one from the Alexandria database"}, "values": {"magnetic_order": "antiferromagnetic", "kind_of_order_is_decided_in_this_method": true, "net_moment_μB_per_formula_unit": 0.0, "site_moments_μB": {"Fe": [3.51, -3.51], "Mo": [0.05, -0.05]}, "list_of_orders": [{"order": "the ground state's order (spins opposed in half of the Fe–Fe pairs at 4.69 Å and half at 5.55 Å)", "energy_meV_per_magnetic_atom": -3.0}, {"order": "spins opposed in none of the Fe–Fe pairs at 4.69 Å and all at 5.55 Å", "energy_meV_per_magnetic_atom": -0.9}, {"order": "spins opposed in none of the Fe–Fe pairs at 4.69 Å and half at 5.55 Å", "energy_meV_per_magnetic_atom": -0.5}, {"order": "parallel spins", "energy_meV_per_magnetic_atom": 0}, {"order": "spins opposed in all of the Fe–Fe pairs at 4.69 Å and half at 5.55 Å", "energy_meV_per_magnetic_atom": 0.2}]}, "ground_state": {"method": "r²SCAN+U", "program": "dft", "energy_above_hull_meV_per_atom": 63}, "notes_on_the_results": {"notes": ["By their coarse meshes of k-points, the list's energies can be several meV off.", "Spins are opposed in half of the Fe–Fe pairs at 4.69 Å and in half at 5.55 Å. The spins form (100) layers 2.3 Å apart, two up and two down.", "This is the lowest state found from eight collinear starts. The list's distances and energies, per Fe, are from rougher runs with fewer k-points, on the structure relaxed from parallel spins. With the full k-points, and relaxed only where that promised a gain, this state lies 3.0 meV per Fe below parallel spins. Relaxing this order promised next to no gain, so its structure is the one to which the parallel start relaxed. The list leaves out the state without moments, which lies at +1811.", "The electrons with a U may settle in several states, and this is the lowest that a search found in this cell."]}}